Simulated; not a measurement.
{"formula": "ThRu2Ge2", "space_group": "I4/mmm", "property": "optical response and colour of a metal", "method": {"name": "r²SCAN", "program": "dft", "known_error": "In our tests on 21 metals, its reflectance near 633 nm missed the measured one by 4 percentage points in the median, but by 19 to 28 in copper, TiN and AuAl₂, and in an earlier test by 38 in VN."}, "notes": ["The spectrum is that of independent particles, without local fields or spin–orbit coupling. The free electrons' damping isn't calculated, but taken as 0.1 eV. The transitions between bands are smeared by 0.1 eV, and their lifetimes, which would smooth peaks and dips, are left out.", "A reflectance is a flat surface's at normal incidence, and the colour is that of its mirror reflection in daylight. They and ε are means over polarisations. The film is free-standing and has that mean ε, and the sunlight is AM1.5G. The sphere is far smaller than the wavelength, and a value for a range is a mean over photon energy. The dip is the lowest clear local minimum from 390 to 750 nm, and its place is only rough.", "The lowest plasmon is taken as the first energy at which ε₁ rises through zero with an ε₂ under 2, or under 5 if that zero is sharp. The strongest peak of energy loss can lie far higher. Over 8 eV ε₁ often grazes zero, so the plasmon can be many eV wide, and another zero could have counted. Its energy hasn't been tested against measurement."], "values": {"unscreened_plasma_energy_of_free_electrons_eV": 4.32, "least_unscreened_plasma_energy_over_polarisations_eV": 3.33, "polarisation_of_plasmon_and_onset": "along c", "lowest_plasmon_eV": 16.37, "interband_onset_eV": null, "reflectance_percent": {"450 nm": 41, "550 nm": 43, "633 nm": 45, "650 nm": 44}, "permittivity_at_633_nm": {"ε1": 10, "ε2": 17}, "dip_in_reflectance": {"wavelength_nm": 420, "reflectance_percent": 40}, "interband_ε2": {"0.5 eV": 23, "0.75 eV": 16, "1 eV": 12, "1.25 eV": 12, "1.5 eV": 13, "2 eV": 18, "3 eV": 12, "5 eV": 12}, "colour_CIELAB": {"L*": 72, "a*": 0, "b*": 2, "C*": 2}, "sunlight_absorbed_by_an_opaque_piece_percent": 51, "daylight_through_a_10_nm_film_percent": 27, "width_of_hyperbolic_range_eV": 0.0, "absorption_of_a_small_sphere_in_water_um2_per_um3": {"400 to 700 nm": 12, "700 to 1350 nm": 6.9}, "mean_interband_ε2_from_800_to_2500_nm": 14}, "structure": {"cell": {"a": 4.287, "c": 9.921}, "sites": [["Th", "2a", 0, 0, 0], ["Ru", "4d", 0, 0.5, 0.25], ["Ge", "4e", 0, 0, 0.3684]], "relaxed_in": "r²SCAN", "starting_structure": "a calculated one from the Materials Project"}, "ground_state": {"method": "r²SCAN", "program": "dft", "energy_above_hull_meV_per_atom": 0, "magnetic_order": "none"}, "notes_on_the_results": {"notes": ["The free electrons' plasma energy is 4.32 eV (3.3 across c and 5.8 along c). The plasmon is given for light polarised along c, where the crystal conducts best. That polarisation's ε₁ first rises through zero at 1.58 eV, but with an ε₂ of 10 that is too damped to count as a plasmon. The lowest zero that is sharp, or has little loss, is the plasmon at 16.37 eV.", "Up to 8 eV, the mean ε₂ of the transitions between bands has local peaks of 18 at 2.1 eV and 14 at 4.5 eV. For light polarised along c, the ε₂ of the transitions between bands is already over 1 at 0.3 eV, the lowest energy that is looked at, so no onset is given. A clear window, in which it stays under 1 just above the plasmon, is looked for only where the plasmon lies under 5 eV.", "At 633 nm, by axis, ε is 15 + 22i across c and 2.3 + 7.9i along c. Depending on the polarisation, it reflects 50% across c and 34% along c, a contrast of 16 points.", "The absorption of a small sphere of it in water has no strong, clear peak between 0.5 and 5 eV, but rises to 37 μm² per μm³ by 5 eV. The sphere's plasmon needs ε₁ near −3.5 and a small ε₂.", "From 0.70 eV to 1.57 eV, ε₁ is negative for one polarisation and positive for another, and that is the widest of several such stretches. But to count as hyperbolic it has to be larger in size than ε₂ in both, and no such range is 0.05 eV wide. Within that stretch it comes nearest at 1.28 eV, where ε is 11 + 15i across c and −6.3 + 8.1i along c."]}, "run_times": {"this_property": ["r²SCAN single point with independent-particle optics (5 atoms, 600 k-points, 50 empty bands): 3.6 min on 4 vCPUs (AMD EPYC)."]}}